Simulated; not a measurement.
{"formula": "IrNb3Te6", "space_group": "P6_322", "property": "electric field gradients and quadrupole couplings", "method": {"name": "r²SCAN", "program": "dft", "known_error": "These runs use's own PAW data, which differ from the ground state's."}, "notes": ["The gradients are for atoms at rest. Vzz is the tensor's principal value of largest size. A coupling is the size of eQVzz/h, for the isotope's tabulated quadrupole moment Q (Stone, IAEA, INDC(NDS)-0833, 2021). A site's number counts its element's sites in the structure's order.", "Spin–orbit coupling is left out, which can move the gradients at and beside Ir and Te. In our tests it moved some heavy elements' by next to nothing, and Bi's in Bi₂Se₃ by over half."], "caution": "Some of these results are doubtful; see the notes after them.", "values": {"sites": {"Ir": {"Vzz_1e21_V_per_m2": -6.22, "asymmetry": 0.0, "Vzz_axis": "along c", "isotope": "191Ir", "quadrupole_coupling_size_MHz": 123, "highest_NQR_line_MHz": 61.4}, "Nb1": {"Vzz_1e21_V_per_m2": -1.58, "asymmetry": 0.0, "isotope": "93Nb", "quadrupole_coupling_size_MHz": 12.2, "highest_NQR_line_MHz": 2.04}, "Nb2": {"Vzz_1e21_V_per_m2": -1.99, "asymmetry": 0.0, "isotope": "93Nb", "quadrupole_coupling_size_MHz": 15.4, "highest_NQR_line_MHz": 2.57}, "Te": {"Vzz_1e21_V_per_m2": 22.0, "asymmetry": 0.28}}}, "structure": {"cell": {"a": 6.51, "c": 13.221}, "sites": [["Ir", "2c", "1/3", "2/3", 0.25], ["Nb", "2a", 0, 0, 0], ["Nb", "4f", "1/3", "2/3", 0.0031], ["Te", "12i", 0.009, 0.3347, 0.8653]], "relaxed_in": "r²SCAN", "starting_structure": "a guess, made by putting other elements into a known structure and scaling its cell"}, "ground_state": {"method": "r²SCAN", "program": "dft", "energy_above_hull_meV_per_atom": 137, "magnetic_order": "none"}, "notes_on_the_results": {"notes": ["By Löwdin's projections in the DFT code, Ir's d orbitals hold 8.19 electrons, and dxy + dx²−y² − (dxz + dyz)/2 − dz² is +0.01, with z along the axis of Vzz. These counts move charge from anions to cations, so they compare only between sites with like neighbours, and to about 0.03 electron. A positive imbalance makes Vzz more positive, but uneven p orbitals, which aren't counted, often outweigh it.", "The gradient at Ir is less sure than the known error says.", "At Nb1, Nb2 and Te, a coarser mesh of k-points may change the gradient by up to a quarter, or by 0.04 × 10²¹ V/m² where it is small."]}, "run_times": {"this_property": ["r²SCAN single point with electric field gradients (20 atoms, 500 k-points): 5.8 min on 4 vCPUs (Intel Xeon).", "r²SCAN single point with electric field gradients on a coarser k-mesh as a check (20 atoms, 256 k-points): 1.8 min on 4 vCPUs (Intel Xeon).", "r²SCAN single point (20 atoms, 256 k-points): 35 s on 16 vCPUs (Intel Xeon).", "Together these used 40 vCPU-minutes."]}}